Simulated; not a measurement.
{"formula": "KCdScBr6", "space_group": "P-31c", "property": "effective masses", "method": {"name": "r²SCAN+rVV10 without spin–orbit coupling or phonons, as the bare bands' conductivity masses, averaged over each edge's carriers at 300 K", "program": "The DFT code and BoltzTraP2 26.3.1", "known_error": "We have no test on bands as narrow as its holes', whose masses depend strongly on the functional, and whose real carriers often hop as small polarons, while in our tests the electrons' masses of 12 semiconductors were 8% off HSE06's."}, "notes": ["A carrier's mass is the harmonic mean over directions.", "The distance to the next band is the least at one k-point, among the states within 0.1 eV of the edge.", "Spin–orbit coupling splits a degenerate valence top, and can make the holes' density-of-states mass lighter.", "Values are capped at 50 mₑ. A heavier mass is only rough, and the interpolation's noise can make it far too light.", "The remaining notes are on the crystal's structure and ground state.", "The gap of a halide in r²SCAN+rVV10 is typically 25 to 35% too narrow, by our tests."], "values": {"electron_mass_mₑ": 2.4, "electron_masses_by_direction_mₑ": {"in the ab plane": 1.6, "along c": "over 50"}, "electron_density_of_states_mass_mₑ": 3.2, "effective_density_of_conduction_states_at_300_K_per_cm3": 1.4e+20, "conduction_bottom_at": "Γ", "distance_to_the_next_conduction_band_eV": 0.0, "hole_mass_mₑ": 4.8, "hole_masses_by_direction_mₑ": {"in the ab plane": 3.7, "along c": 13}, "hole_density_of_states_mass_mₑ": 11, "effective_density_of_valence_states_at_300_K_per_cm3": 8.9e+20, "valence_top_at": "Γ", "distance_to_the_next_valence_band_eV": 0.0}, "structure": {"cell": {"a": 7.017, "c": 13.803}, "sites": [["K", "2b", 0, 0, 0], ["Cd", "2c", "1/3", "2/3", 0.25], ["Sc", "2d", "2/3", "1/3", 0.25], ["Br", "12i", 0.0124, 0.3771, 0.637]], "relaxed_in": "r²SCAN+rVV10", "starting_structure": "a calculated one from the Alexandria database"}, "ground_state": {"method": "r²SCAN+rVV10", "program": "dft", "energy_above_hull_meV_per_atom": 25, "magnetic_order": "none"}, "notes_on_the_results": {"notes": ["Electrons, whose edge lies at Γ: 1.65 mₑ in the ab plane and 68 along c, with a harmonic mean of 2.44. Their density-of-states mass, with all bands and valleys, is 3.21 mₑ. At the edge's own wavevector, the next band lies 0.02 eV higher. Among the states within 0.1 eV of the edge, that vertical distance falls to zero.", "Two bands meet at the valence top, to within 5 meV."]}, "run_times": {"this_property": ["r²SCAN+rVV10 single point with band energies, 5 runs (18 atoms, 32 k-points): from 10 s (bands at 17 k-points) to 63 s (bands at 320 k-points) on 16 vCPUs, summing to 2.2 min.", "BoltzTraP2, band interpolation and Boltzmann transport (18 atoms, 17 bands, 251 irreducible k-points): 5 s on 4 vCPUs (AMD EPYC).", "Together these used 35 vCPU-minutes."]}}